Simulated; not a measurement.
{"formula": "TlAuPaTe3", "space_group": "P2_1/m", "property": "effective masses", "method": {"name": "r²SCAN+rVV10 without spin–orbit coupling or phonons, as the bare bands' conductivity masses, averaged over each edge's carriers at 300 K", "program": "The DFT code and BoltzTraP2 26.3.1"}, "notes": ["A carrier's mass is the harmonic mean over directions.", "The distance to the next band is the least at one k-point, among the states within 0.1 eV of the edge.", "The masses are averaged over magnetic domains.", "The moments are held in their order, which a real crystal may have lost at 300 K. Another order, even of nearly the same energy, can halve or double a heavy mass.", "Values are capped at 50 mₑ. A heavier mass is only rough, and the interpolation's noise can make it far too light.", "In reality an actinide's 5f bands are much changed by spin–orbit coupling and by correlation, which are left out, so the figures for any edge that is made of them are only a rough guide.", "The remaining notes are on the crystal's structure and ground state.", "Few compounds of Pa have been made, so a missing competing phase is likelier than usual.", "A partly filled 5f shell has several states in r²SCAN, and a calculation can end in one that is up to 0.1 eV per atom above the lowest, with another gap and another ranking of the magnetic orders.", "With moments on an open 5f shell, the gap in r²SCAN+rVV10 was typically one to two thirds of HSE06's in our tests, both without spin–orbit coupling, which may narrow them.", "With spin–orbit coupling a gap in r²SCAN+rVV10 is usually too narrow, so it needn't be nearer the real one than the gap without.", "r²SCAN+rVV10 can choose the wrong magnetic order, or give one to a crystal that really has none."], "caution": "Some of these results are doubtful; see the notes after them.", "values": {"electron_mass_mₑ": 6.6, "electron_masses_by_direction_mₑ": {"along b": 4.6, "at 3° from a": 5.8, "at 3° from the normal to the ab plane": 15}, "electron_density_of_states_mass_mₑ": 5.9, "effective_density_of_conduction_states_at_300_K_per_cm3": 3.6e+20, "distance_to_the_next_conduction_band_of_its_spin_eV": 0.0, "hole_mass_mₑ": 31, "hole_masses_by_direction_mₑ": {"along [101]": 13, "along b": "over 50", "at 4° from [10−1]": "over 50"}, "hole_density_of_states_mass_mₑ": 15, "effective_density_of_valence_states_at_300_K_per_cm3": 1.4e+21, "distance_to_the_next_valence_band_of_its_spin_eV": 0.0}, "structure": {"cell": {"a": 9.334, "b": 4.4, "c": 10.059, "beta": 107.59}, "sites": [["Tl", "2e", 0.2019, 0.25, 0.2495], ["Au", "2e", 0.092, 0.25, 0.5946], ["Pa", "2e", 0.6876, 0.25, 0.1697], ["Te", "2e", 0.0978, 0.25, 0.8721], ["Te", "2e", 0.5538, 0.25, 0.8416], ["Te", "2e", 0.7595, 0.25, 0.4824]], "relaxed_in": "r²SCAN+rVV10", "starting_structure": "a calculated one from the Alexandria database"}, "ground_state": {"method": "r²SCAN+rVV10", "program": "dft", "energy_above_hull_meV_per_atom": 27, "magnetic_order": "antiferromagnetic"}, "notes_on_the_results": {"notes": ["Spin–orbit coupling, which is left out, takes much of r²SCAN+rVV10's gap, so the real masses may be far from these, and even several times lighter.", "Holes: 12.9 mₑ along [101], 61 along b and 250 at 4° from [10−1], with a harmonic mean of 30.7. Their density-of-states mass, with all bands and valleys, is 14.8 mₑ. At the edge's own wavevector, the next band of its spin lies 0.12 eV lower. Among the states within 0.1 eV of the edge, that vertical distance falls to zero.", "The gap of these bands, 0.57 eV, is well under HSE06's, 1.06, so their edges may be other states than the real ones, or have other shapes.", "The magnetic cell is twice as large as the crystal's primitive cell. That folds the bands, so the next band can be the same one, brought from another wavevector.", "The remaining notes are on the crystal's structure and ground state.", "The ground state's moments on protactinium are the spins alone, without the orbital moments that spin–orbit coupling brings. The real moments on protactinium, and their order, may be quite different, or they may vanish.", "Against the structure on which the magnetic orders were first compared, the lowest one's relaxation strains the crystal by up to 2.2% and shifts atoms by up to 0.07 Å."], "on_the_method": {"known_error": "We have no test on magnets or on bands as narrow as its electrons' and holes', whose masses depend strongly on the functional, and whose real carriers often hop as small polarons."}}, "run_times": {"this_property": ["r²SCAN+rVV10 single point with band energies, 5 runs (24 atoms, 150 k-points, spin-polarised): from 6.9 min (bands at 37 k-points) to 13 min (bands at 320 k-points) on 16 vCPUs (Intel Xeon), summing to 52 min.", "BoltzTraP2, band interpolation and Boltzmann transport (24 atoms, 24 bands, 511 irreducible k-points): 6 s on 4 vCPUs (AMD EPYC).", "Together these used 14 vCPU-hours."]}}